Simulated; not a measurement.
{"title": "First ligand exchange, on hydroxylated bixbyite In₂O₃(111), with 3.4 bridging OH per nm²: InEt₂(hmds) binds at O–H and loses hmds as SiMe₃(NHSiMe₃)", "sort": "first ligand exchange", "process": "Steps of this sort occur in a precursor's half-cycle of atomic layer deposition. These molecules and this surface are one of many combinations that were calculated for comparison, and need not be a working process.", "equation": "O–H* + InEt₂(hmds) → O–InEt₂* + SiMe₃(NHSiMe₃)", "notation": "A star marks what is bound to the surface. Et is ethyl, hmds is bis(trimethylsilyl)amido, Me is methyl and NHSiMe₃ is trimethylsilylamido.", "surface": "hydroxylated bixbyite In₂O₃(111), with 3.4 bridging OH per nm²", "molecules": ["InEt₂(hmds), (bis(trimethylsilyl)amido)diethylindium (INCA-1)", "SiMe₃(NHSiMe₃), hexamethyldisilazane (HMDS)"], "series": [{"series": "on several surfaces: InEt₂(hmds) binds at X–H and loses hmds as SiMe₃(NHSiMe₃)", "what_changes": "the surface", "here": "hydroxylated bixbyite In₂O₃(111), with 3.4 bridging OH per nm²"}], "method": {"slab": "The slab was cut from the bulk crystal, with 3 trilayers, of which the lowest is held. Water was split on it, at places that were sought with the learned potential PET-MAD and ranked in r²SCAN+rVV10. Its back has the same ending, which is held too. The cell has r²SCAN+rVV10's own lattice constants. For this record DFT relaxed all but the 49 held atoms of the slab's 138 (In₄₈H₁₂O₇₈), in a periodic cell of 14.32 by 14.32 Å at 120° (1.78 nm²) that is 27.5 Å high.", "dft": "Plane-wave PAW DFT in our DFT code, with a cutoff of 540 eV (around which the plane waves fade out), the Γ point alone, Gaussian smearing of 0.01 eV and a dipole correction. Each gas is one molecule in a box, at the same cutoff. Structures were converged on r²SCAN+rVV10's own forces, to 0.03 eV/Å unless a doubt says otherwise, by our optimiser, in which a learned potential only chooses the next point. Each energy is then a single point with a search for lower electronic states, magnetic ones included. The values in HSE06-D3(BJ), rev-vdW-DF2 and RPBE are such single points on r²SCAN+rVV10's structures, and not those methods' own minima or saddles. RPBE has no dispersion term, so can put a state that dispersion binds, as it does a large adsorbed molecule, far too high.", "search": "Paths were searched with the potential PET-MAD (PET-MAD-S 1.6, learned from r²SCAN without spin), with D3(BJ) added. From 14 choices of reacting atoms it relaxed 224 poses with the bonds half made, tried to climb from 32 of them to saddles, and drove the bonds from 20 other starts, and found 32 paths, repeats included. The choices were of these sorts: at an OH bonded to two In, with that group's own hydrogen; at an OH bonded to three In, with that group's own hydrogen; at an OH bonded to three In, with the proton of a neighbour, an OH bonded to three In; at an OH bonded to three In, with the proton of a neighbour, an OH bonded to two In; at an OH bonded to two In, with the proton of a neighbour, an OH bonded to three In; at an O atom bonded to three In, with the proton of a neighbour, an OH bonded to two In; at an OH bonded to two In, with that group's own hydrogen, from a start that also touches an O atom bonded to four In; at an OH bonded to three In, with that group's own hydrogen, from a start that also touches an OH bonded to three In; and 2 more. A second learned potential made 192 further searches for saddles and relaxed 200 poses of the adsorbed gas. 5 of the lowest paths were then tried in DFT. The record gives one that runs downhill from the gas if there is one, and otherwise the lowest, preferring those without side reactions. Each saddle has a negative curvature in DFT, and was followed down on both sides. A lower path, or another reaction altogether, may exist. Any barrier between the gas and the path's start wasn't searched for in DFT.", "zero_point_terms": "They are harmonic, from the vibrations of 18 atoms at and around the reacting bonds, with all the others held. Each is for r²SCAN+rVV10's own states, and needn't suit a method whose value is between others. None is given for a value whose free molecule isn't wholly among those atoms.", "warnings": "The optimiser's points go through the program's interface for dynamics, which can warn of a trajectory's energy whenever the search jumps to an unrelated structure. A real change of electronic state at a given structure shows against its single point, and is then listed as a doubt."}, "known_errors": ["This sort of step missed our check against measurements. Against 4 measured apparent activation energies, of silanes with silica's OH and of water with Al–CH₃, with zero-point terms added, r²SCAN+rVV10 was off by 0.27 eV on average (31% of their mean size), and too low in 2. On the same structures the error was 0.26 eV (30%) in HSE06-D3(BJ), 0.28 eV (33%) in rev-vdW-DF2, 0.48 eV (56%) in RPBE. Of 5 differences over 0.3 eV between those cases, r²SCAN+rVV10 had the right sign in 3, and was off by 0.45 eV (55%) on average. One reference was measured in supercritical CO₂, and one is our slope through two measured rates. No barrier of a metal precursor, or on a nitride, was checked. As a rough test of energies, one molecule's ligand exchanges in r²SCAN+rVV10 released this share of a whole cycle's measured heat, which includes the film's condensation: 72% for Al₂O₃.", "In 97 random steps of this kind, searched with one potential, a second search with twice the tries found a path more than 0.1 eV lower, or one with no barrier, in 16, where barriers averaged 0.9 eV. Three slower ones hadn't ended, and neither search can find a mechanism that wasn't among its routes.", "On our structures, mostly of non-metals, VASP's single points repeated 133 of r²SCAN+rVV10's barriers to 0.008 eV on average (1% of their mean size), and 159 reaction energies to 0.012 eV (1%). A finer k-mesh moved such values by under 0.01 eV on average (under 1%), and by 0.17 eV at most.", "Energies are electronic ones, extrapolated to no smearing, with no zero-point, thermal or entropy terms and no spin–orbit coupling. They hold for this slab and coverage, and the slab's size wasn't varied for this case."], "doubts": ["Some of these results are doubtful; see the notes after them."], "reacting_bonds": {"site_and_mechanism": "at an OH bonded to two In, with the proton of a neighbour, an OH bonded to three In", "bonds_to_form": ["H134–N158", "In139–O130"], "bonds_to_break": ["O128–H134"], "bonds_free_to_break_or_stay": ["In139–N158"]}, "outcome": "One saddle was found on the path. The path's largest rise is from the path's start to the products apart.", "values": [{"quantity": "barrier", "definition": "The energy of the saddle less that of the path's start.", "eV": {"r²SCAN+rVV10": 0.23, "HSE06-D3(BJ)": 0.29, "rev-vdW-DF2": 0.15, "RPBE": 0.24}, "agreement": "The slab's 3 methods with dispersion span 0.14 eV, or 61% of r²SCAN+rVV10's value.", "zero_point_term_to_add_eV": {"r²SCAN+rVV10": -0.13}}, {"quantity": "saddle's energy from the gas", "definition": "The energy of the saddle less that of the reactants apart. It's negative where the saddle lies below the gas's level.", "eV": {"r²SCAN+rVV10": -1.72, "HSE06-D3(BJ)": -1.95, "rev-vdW-DF2": -1.43, "RPBE": 0.59}, "agreement": "The slab's 3 methods with dispersion agree on the sign, and span 0.52 eV, or 30% of r²SCAN+rVV10's value. RPBE, without dispersion, has the opposite sign to r²SCAN+rVV10."}, {"quantity": "reverse barrier", "definition": "The energy of the saddle less that of the path's end.", "eV": {"r²SCAN+rVV10": 0.13, "HSE06-D3(BJ)": 0.14, "rev-vdW-DF2": 0.19, "RPBE": 0.36}, "agreement": "The slab's 3 methods with dispersion span 0.06 eV, or 46% of r²SCAN+rVV10's value.", "zero_point_term_to_add_eV": {"r²SCAN+rVV10": -0.13}}, {"quantity": "largest rise", "definition": "Each method's own largest rise from one state to a later one, between the reactants and the products, among the states that it calculated. In r²SCAN+rVV10 it's from the path's start to the products apart.", "eV": {"r²SCAN+rVV10": 1.89, "HSE06-D3(BJ)": 2.1, "rev-vdW-DF2": 1.48, "RPBE": 0.59}, "agreement": "The slab's 3 methods with dispersion span 0.62 eV, or 33% of r²SCAN+rVV10's value."}, {"quantity": "adsorption energy", "definition": "The energy of the path's start less that of the reactants apart. It's negative where the gas binds. The value includes a change of the surface's own, in which In109–O130 parted. Only places near the reacting sites were searched.", "eV": {"r²SCAN+rVV10": -1.95, "HSE06-D3(BJ)": -2.24, "rev-vdW-DF2": -1.58, "RPBE": 0.35}, "agreement": "The slab's 3 methods with dispersion agree on the sign, and span 0.66 eV, or 34% of r²SCAN+rVV10's value. RPBE, without dispersion, has the opposite sign to r²SCAN+rVV10."}, {"quantity": "reaction energy", "definition": "The energy of the products apart less that of the reactants apart. It's negative where the step releases energy. The surface after was relaxed from this path's end, and may not be in its lowest form.", "eV": {"r²SCAN+rVV10": -0.06, "HSE06-D3(BJ)": -0.14, "rev-vdW-DF2": -0.14, "RPBE": -0.07}, "agreement": "The slab's 3 methods with dispersion agree on the sign, and span 0.08 eV. RPBE, without dispersion, has the same sign as r²SCAN+rVV10."}, {"quantity": "reaction energy to the lowest product found", "definition": "The same equation's energy, to the lowest product of a separate search over sites and conformers, which a learned potential proposed and DFT relaxed. No path to that product was calculated. This case's series take this value. Its route or site, before it relaxed: at an OH bonded to three In, with the proton of a neighbour, an OH bonded to two In. In it O128 is bonded to In108, In139, In105 and In115; O130 is bonded to H134, In115 and In139; H134 is bonded to O130; In139 is bonded to O128, C141, C148 and O130.", "eV": {"r²SCAN+rVV10": -1.42, "HSE06-D3(BJ)": -1.51, "rev-vdW-DF2": -1.26, "RPBE": -0.8}, "agreement": "The slab's 3 methods with dispersion agree on the sign, and span 0.25 eV, or 18% of r²SCAN+rVV10's value. RPBE, without dispersion, has the same sign as r²SCAN+rVV10."}, {"quantity": "reaction energy before anything leaves", "definition": "The energy of the path's end less that of the reactants apart.", "eV": {"r²SCAN+rVV10": -1.85, "HSE06-D3(BJ)": -2.09, "rev-vdW-DF2": -1.62, "RPBE": 0.23}, "agreement": "The slab's 3 methods with dispersion agree on the sign, and span 0.47 eV, or 25% of r²SCAN+rVV10's value. RPBE, without dispersion, has the opposite sign to r²SCAN+rVV10."}, {"quantity": "desorption energy of what leaves", "definition": "The energy of the products apart less that of the path's end. It includes the surface's relaxation afterwards, and no barrier to it was searched for.", "eV": {"r²SCAN+rVV10": 1.79, "HSE06-D3(BJ)": 1.95, "rev-vdW-DF2": 1.48, "RPBE": -0.3}, "agreement": "The slab's 3 methods with dispersion agree on the sign, and span 0.47 eV, or 26% of r²SCAN+rVV10's value. RPBE, without dispersion, has the opposite sign to r²SCAN+rVV10."}], "rate_constants": {"about": "log₁₀ of rates in s⁻¹ over one saddle at one site, by harmonic transition-state theory. Each takes its method's energies, and r²SCAN+rVV10's quantum vibrations of the atoms that the zero-point terms cover, with those under 50 cm⁻¹ raised to that. The spread is that of the methods with dispersion. It isn't the whole error, since tunnelling, other paths, anharmonic motion and the other atoms' entropy are left out. None is given where a barrier is too low for the theory, or from a molecule that the method binds by under 3kT. They haven't been checked against measurements, and aren't rates of growth or etching.", "tables": [{"of": "From the path's start over the saddle. The molecule can desorb instead, so this doesn't rank gases by how readily they react. The products lie above this saddle, so the whole step can be far slower.", "rates": [{"celsius": 100, "log10_per_second": {"r²SCAN+rVV10": 11.4, "HSE06-D3(BJ)": 10.6, "rev-vdW-DF2": null, "RPBE": null}}, {"celsius": 200, "log10_per_second": {"r²SCAN+rVV10": 11.7, "HSE06-D3(BJ)": 11.1, "rev-vdW-DF2": null, "RPBE": null}}, {"celsius": 300, "log10_per_second": {"r²SCAN+rVV10": 12.0, "HSE06-D3(BJ)": 11.5, "rev-vdW-DF2": null, "RPBE": null}}, {"celsius": 400, "log10_per_second": {"r²SCAN+rVV10": 12.2, "HSE06-D3(BJ)": 11.7, "rev-vdW-DF2": null, "RPBE": null}}]}, {"of": "Backwards from the path's end over the saddle. The molecule can desorb instead, so this doesn't rank gases by how readily they react.", "rates": [{"celsius": 100, "log10_per_second": {"r²SCAN+rVV10": null, "HSE06-D3(BJ)": null, "rev-vdW-DF2": 12.0, "RPBE": null}}]}]}, "states": {"about": "All of these are r²SCAN+rVV10's, unless a key names another method. An atom's number is its place in the cell, and a bonded neighbour is any atom within about 1.3 times the sum of the covalent radii, which at a saddle can be a mere contact. Energies count from the surface before the step, with any arriving gas far away. An imaginary wavenumber is from DFT's curvature along a direction that the optimiser's model gave, so its size is a lower limit. Stiff vibrations are the harmonic ones above 1300 cm⁻¹, of the atoms around the reacting bonds alone. A slab's gap and edges are those of the whole thin slab at its k-points, surface states and underside included, so they aren't the material's own. Where a molecule has no bound empty level, its LUMO is a state of its box. The dipole is the whole cell's, and is positive where its positive end is on top.", "in_order": [{"state": "the surface before the step", "is": "a minimum", "lengths_Å": {"O128–H134": 0.96}, "stiff_vibrations_per_cm": [3813, 3833], "bonded_neighbours_Å": {"O128": "H134 0.96, In108 2.28, In115 2.31, In105 2.43", "O130": "H138 0.96, In115 2.25, In109 2.29", "H134": "O128 0.96"}, "bader_charges_e": {"O128": -1.26, "O130": -1.25, "H134": 0.57}, "gap_eV": {"r²SCAN+rVV10": 1.77, "HSE06-D3(BJ)": 2.74}, "band_edges_from_the_vacuum_eV": {"r²SCAN+rVV10": {"highest_filled": -5.77, "lowest_empty": -4.0}, "HSE06-D3(BJ)": {"highest_filled": -6.43, "lowest_empty": -3.69}}, "dipole_e_Å": 0.02}, {"state": "the arriving gas", "is": "a molecule of InSi₂C₁₀H₂₈N", "lengths_Å": {"In139–N158": 2.12}, "stiff_vibrations_per_cm": [1444, 1446, 3024, 3028, 3065, 3066], "bonded_neighbours_Å": {"In139": "N158 2.12, C141 2.17, C148 2.17", "N158": "Si155 1.71, Si159 1.71, In139 2.12"}, "bader_charges_e": {"In139": 1.33, "N158": -2.21}, "homo_lumo_gap_eV": {"r²SCAN+rVV10": 4.28, "HSE06-D3(BJ)": 5.01}}, {"state": "the path's start", "is": "a minimum", "energy_eV": -1.95, "lengths_Å": {"H134–N158": 1.94, "In139–O130": 2.2, "O128–H134": 1.0, "In139–N158": 2.19}, "stiff_vibrations_per_cm": [1453, 1499, 2950, 3028, 3055, 3075, 3134, 3766], "bonded_neighbours_Å": {"O128": "H134 1.00, In108 2.23, In115 2.31, In105 2.35", "O130": "H138 0.97, In115 2.17, In139 2.20", "H134": "O128 1.00", "In139": "C148 2.19, C141 2.20, N158 2.19, O130 2.20", "N158": "Si159 1.74, Si155 1.74, In139 2.19"}, "bader_charges_e": {"O128": -1.3, "O130": -1.25, "H134": 0.61, "In139": 1.42, "N158": -2.17, "sum over the atoms from the gas": 0.0}, "gap_eV": {"r²SCAN+rVV10": 1.02, "HSE06-D3(BJ)": 1.76}, "dipole_e_Å": -0.41, "other_bonds_since_the_reactants": "In109–O130 parted"}, {"state": "the saddle", "is": "a saddle", "energy_eV": -1.72, "lengths_Å": {"H134–N158": 1.29, "In139–O130": 2.17, "O128–H134": 1.28, "In139–N158": 2.28}, "angles_deg": {"O128–H134–N158": 176, "In139–N158–H134": 101, "N158–In139–O130": 96}, "imaginary_wavenumber_per_cm": 1035, "bonded_neighbours_Å": {"O128": "In108 2.20, In115 2.27, In105 2.30", "O130": "H138 0.97, In139 2.17, In115 2.20", "H134": "N158 1.29", "In139": "O130 2.17, C148 2.19, C141 2.19, N158 2.28", "N158": "H134 1.29, Si159 1.77, Si155 1.78, In139 2.28"}, "bader_charges_e": {"O128": -1.28, "O130": -1.25, "H134": 0.55, "In139": 1.4, "N158": -2.09}, "gap_eV": {"r²SCAN+rVV10": 1.43, "HSE06-D3(BJ)": 2.21}, "dipole_e_Å": -0.05, "other_bonds_since_the_reactants": "In109–O130 parted"}, {"state": "the path's end", "is": "a minimum", "energy_eV": -1.85, "lengths_Å": {"H134–N158": 1.06, "In139–O130": 2.15, "O128–H134": 1.77, "In139–N158": 2.34}, "bonded_neighbours_Å": {"O128": "In108 2.15, In115 2.21, In105 2.23", "O130": "H138 0.97, In139 2.15, In115 2.24", "H134": "N158 1.06", "In139": "O130 2.15, C141 2.18, C148 2.18, N158 2.34", "N158": "H134 1.06, Si159 1.79, Si155 1.80, In139 2.34"}, "bader_charges_e": {"O128": -1.28, "O130": -1.25, "H134": 0.48, "In139": 1.39, "N158": -2.0}, "gap_eV": {"r²SCAN+rVV10": 1.77, "HSE06-D3(BJ)": 2.58}, "dipole_e_Å": 0.3, "other_bonds_since_the_reactants": "In109–O130 parted"}, {"state": "the surface after the step", "is": "a minimum", "lengths_Å": {"In139–O130": 2.1}, "stiff_vibrations_per_cm": [1451, 1492, 2952, 3011, 3041, 3097, 3716], "bonded_neighbours_Å": {"O128": "In108 2.13, In115 2.15, In105 2.19", "O130": "H138 0.97, In139 2.10, In115 2.32", "In139": "O130 2.10, C141 2.14, C148 2.15"}, "bader_charges_e": {"O128": -1.27, "O130": -1.25, "In139": 1.31}, "gap_eV": {"r²SCAN+rVV10": 1.7, "HSE06-D3(BJ)": 2.68}, "band_edges_from_the_vacuum_eV": {"r²SCAN+rVV10": {"highest_filled": -5.2, "lowest_empty": -3.5}, "HSE06-D3(BJ)": {"highest_filled": -5.87, "lowest_empty": -3.19}}, "dipole_e_Å": 0.5, "other_bonds_since_the_reactants": "In109–O130 parted"}, {"state": "the leaving gas", "is": "a molecule of Si₂C₆H₁₉N", "lengths_Å": {"H134–N158": 1.01}, "stiff_vibrations_per_cm": [3569], "bonded_neighbours_Å": {"H134": "N158 1.01", "N158": "H134 1.01, Si155 1.73, Si159 1.73"}, "bader_charges_e": {"H134": 0.38, "N158": -1.99}, "homo_lumo_gap_eV": {"r²SCAN+rVV10": 5.46, "HSE06-D3(BJ)": 5.78}}]}, "structures": {"about": "Positions in Å of the reacting groups and the atoms that hold them, with the vacuum along +z. The slab is periodic in its plane, so two bonded atoms may be printed a cell apart. The minima and saddles are r²SCAN+rVV10's.", "the path's start": "In105 5.38 9.44 14.11; In108 7.16 12.39 14.26; In115 3.76 12.59 14.43; O128 5.51 11.41 15.39; O130 2.59 12.32 16.23; H134 5.41 11.31 16.37; H138 2.60 13.22 16.57; In139 2.74 10.99 17.98; C140 0.85 8.40 17.52; C141 1.82 9.35 16.83; H142 0.40 7.68 16.81; H143 1.35 7.81 18.29; H144 0.03 8.93 18.00; H145 2.65 8.81 16.37; H146 1.29 9.98 16.10; C147 0.22 12.56 18.70; C148 1.49 12.08 19.41; H149 -0.33 11.74 18.24; H150 0.44 13.28 17.91; H151 -0.47 13.06 19.40; H152 1.24 11.40 20.23; H153 2.04 12.91 19.85; C154 4.79 8.09 18.04; Si155 5.69 9.59 18.70; C156 7.45 9.48 18.05; C157 5.80 9.37 20.57; N158 4.92 11.08 18.23; Si159 5.42 12.59 18.92; C160 7.26 12.89 18.63; C161 4.54 14.05 18.14; C162 5.11 12.74 20.76; H163 5.36 7.20 18.31; H164 4.69 8.10 16.95; H165 3.79 7.98 18.47; H166 7.87 8.50 18.31; H167 7.43 9.53 16.96; H168 8.11 10.25 18.45; H169 4.84 9.55 21.06; H170 6.10 8.34 20.80; H171 6.53 10.03 21.03; H172 7.55 12.65 17.60; H173 7.51 13.94 18.81; H174 7.89 12.29 19.29; H175 3.48 14.07 18.39; H176 4.97 14.97 18.56; H177 4.62 14.12 17.05; H178 5.77 12.11 21.36; H179 5.27 13.78 21.08; H180 4.08 12.47 21.01", "the saddle": "In105 5.38 9.49 14.15; In108 7.12 12.37 14.30; In115 3.79 12.57 14.45; O128 5.48 11.41 15.42; O130 2.50 12.28 16.21; H134 5.31 11.22 16.67; H138 2.46 13.18 16.55; In139 2.78 10.94 17.90; C140 0.96 8.34 17.90; C141 1.79 9.22 16.98; H142 0.43 7.55 17.35; H143 1.58 7.85 18.65; H144 0.20 8.92 18.44; H145 2.54 8.63 16.45; H146 1.13 9.73 16.25; C147 0.42 12.48 19.03; C148 1.79 12.01 19.52; H149 -0.20 11.65 18.67; H150 0.50 13.19 18.20; H151 -0.16 12.98 19.82; H152 1.68 11.33 20.37; H153 2.38 12.86 19.87; C154 4.88 8.04 17.82; Si155 5.76 9.53 18.52; C156 7.57 9.39 18.07; C157 5.59 9.37 20.38; N158 5.06 11.06 17.92; Si159 5.55 12.57 18.70; C160 7.39 12.88 18.44; C161 4.63 14.03 18.00; C162 5.26 12.61 20.56; H163 5.50 7.17 18.04; H164 4.74 8.07 16.74; H165 3.91 7.88 18.29; H166 7.96 8.45 18.47; H167 7.65 9.34 16.99; H168 8.19 10.20 18.46; H169 4.58 9.61 20.73; H170 5.79 8.33 20.64; H171 6.29 9.99 20.94; H172 7.70 12.69 17.41; H173 7.63 13.93 18.67; H174 8.01 12.27 19.10; H175 3.59 14.04 18.33; H176 5.08 14.94 18.41; H177 4.63 14.13 16.92; H178 6.07 12.14 21.12; H179 5.20 13.65 20.87; H180 4.33 12.13 20.85", "the path's end": "In105 5.38 9.52 14.16; In108 7.11 12.35 14.28; In115 3.81 12.55 14.45; O128 5.48 11.41 15.34; O130 2.50 12.26 16.24; H134 5.16 11.10 17.05; H138 2.47 13.17 16.55; In139 2.61 10.94 17.93; C140 0.85 8.29 17.87; C141 1.69 9.20 16.98; H142 0.35 7.50 17.29; H143 1.46 7.78 18.63; H144 0.07 8.84 18.41; H145 2.46 8.64 16.46; H146 1.04 9.70 16.25; C147 0.31 12.54 19.09; C148 1.68 12.04 19.57; H149 -0.33 11.72 18.75; H150 0.40 13.23 18.25; H151 -0.23 13.07 19.89; H152 1.56 11.37 20.43; H153 2.30 12.87 19.90; C154 4.75 8.00 17.89; Si155 5.65 9.44 18.64; C156 7.44 9.32 18.15; C157 5.46 9.30 20.50; N158 4.94 11.00 18.09; Si159 5.47 12.54 18.83; C160 7.30 12.81 18.52; C161 4.56 13.99 18.09; C162 5.16 12.56 20.67; H163 5.34 7.10 18.09; H164 4.64 8.07 16.80; H165 3.76 7.84 18.33; H166 7.85 8.37 18.53; H167 7.49 9.27 17.06; H168 8.07 10.12 18.53; H169 4.45 9.54 20.84; H170 5.65 8.26 20.77; H171 6.16 9.92 21.06; H172 7.55 12.59 17.48; H173 7.56 13.85 18.72; H174 7.93 12.19 19.15; H175 3.51 14.01 18.39; H176 5.01 14.90 18.48; H177 4.59 14.06 17.00; H178 5.96 12.09 21.24; H179 5.09 13.60 20.99; H180 4.22 12.07 20.95"}, "notes_on_the_results": {"doubts": ["This path's product lies 1.4 eV above the lowest that was found in r²SCAN+rVV10, so the rise to it is this path's alone, and the step's may be far lower."]}, "run_times": ["search for the step's paths with the learned potential PET-MAD and D3(BJ) (180 atoms): 6,212 s on 16 vCPUs (Intel Xeon).", "first guesses at the step's saddles with the learned potential PET-MAD and D3(BJ) (180 atoms): 756 s on 16 vCPUs (Intel Xeon).", "searches for saddles and their ends with a learned potential, and not DFT, 3 runs (180 atoms): 21 to 223 s each on one shared H100.", "turning groups about their bonds, with no energies: 3 s on 4 vCPUs (Intel Xeon).", "relaxations with a learned potential, and not DFT, 2 runs (152 to 180 atoms): 54 to 72 s each on one shared H100.", "checks of the proposed structures with the learned potential PET-MAD and D3(BJ), 2 runs (180 atoms): 171 to 550 s each on 8 vCPUs (AMD EPYC, Intel Xeon).", "r²SCAN+rVV10 relaxation in our DFT code, with the learned potential PET-MAD choosing the steps, 10 runs (138 to 180 atoms): 72 to 342 s each on 16 vCPUs (AMD EPYC, Intel Xeon).", "r²SCAN+rVV10 single point in our DFT code, with a search for lower electronic states, 13 runs (138 to 180 atoms): 74 to 288 s each on 16 vCPUs (AMD EPYC, Intel Xeon, Intel Xeon 6975P-C).", "r²SCAN+rVV10 relaxation of a molecule in our DFT code, with the learned potential PET-MAD choosing the steps (42 atoms): 32 s on 16 vCPUs (AMD EPYC).", "r²SCAN+rVV10 single point of a molecule in our DFT code, with a search for lower electronic states (42 atoms): 41 s on 16 vCPUs (AMD EPYC).", "r²SCAN+rVV10 search for saddles and their ends in our DFT code, with the learned potential PET-MAD choosing the steps (180 atoms): 10,091 s on 16 vCPUs (AMD EPYC).", "search for the lowest product with the learned potential PET-MAD and D3(BJ) (180 atoms): 721 s on 16 vCPUs (AMD EPYC).", "r²SCAN+rVV10 relaxation of a molecule in our DFT code, with the learned potential PET-MAD choosing the steps, 2 runs (28 atoms): 47 to 116 s each on 8 vCPUs (AMD EPYC, Intel Xeon).", "r²SCAN+rVV10 single point of a molecule in our DFT code, with a search for lower electronic states, 2 runs (28 atoms): 38 to 149 s each on 8 vCPUs (AMD EPYC, Intel Xeon).", "rev-vdW-DF2 single point in our DFT code, with a search for lower electronic states, 2 runs (138 to 152 atoms): 68 to 96 s each on 16 vCPUs (AMD EPYC).", "RPBE single point in our DFT code, with a search for lower electronic states, 2 runs (138 to 152 atoms): 53 to 197 s each on 16 vCPUs (AMD EPYC, Intel Xeon).", "HSE06-D3(BJ) single point in our DFT code, with a search for lower electronic states (152 atoms): 33 s on one H100.", "ωB97M-V single point in our DFT code, with a search for lower electronic states (152 atoms): 46 s on one H100.", "rev-vdW-DF2 single point of a molecule in our DFT code, with a search for lower electronic states (42 atoms): 42 s on 16 vCPUs (AMD EPYC).", "RPBE single point of a molecule in our DFT code, with a search for lower electronic states (42 atoms): 46 s on 16 vCPUs (Intel Xeon).", "HSE06-D3(BJ) single point of a molecule in our DFT code, with a search for lower electronic states (42 atoms): 22 s on one H100.", "rev-vdW-DF2 single point of a molecule in our DFT code, with a search for lower electronic states (28 atoms): 27 s on 8 vCPUs (AMD EPYC).", "RPBE single point of a molecule in our DFT code, with a search for lower electronic states (28 atoms): 15 s on 8 vCPUs (AMD EPYC).", "HSE06-D3(BJ) single point of a molecule in our DFT code, with a search for lower electronic states (28 atoms): 12 s on one H200.", "HSE06-D3(BJ) single point in our DFT code, with a search for lower electronic states (138 atoms): 20 s on one H200.", "rev-vdW-DF2 single points on 4 structures in our DFT code, with a search for lower electronic states (180 atoms): 583 s on 16 vCPUs (Intel Xeon).", "RPBE single points on 4 structures in our DFT code, with a search for lower electronic states (180 atoms): 352 s on 16 vCPUs (Intel Xeon 6975P-C).", "HSE06-D3(BJ) single points on 4 structures in our DFT code, with a search for lower electronic states (180 atoms): 80 s on one H100.", "r²SCAN+rVV10 force constants by finite differences in our DFT code, 6 runs (42 to 180 atoms): 649 to 3,752 s each on 16 vCPUs (AMD EPYC, Intel Xeon).", "r²SCAN+rVV10 force constants by finite differences in our DFT code (28 atoms): 167 s on 8 vCPUs (AMD EPYC)."]}